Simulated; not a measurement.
{"material": "amorphous SiO₂/largely crystalline HfO₂ with an oxide layer of 75% Tl and 25% La", "family": "dipole layers between amorphous silica and largely crystalline hafnia", "design": {"dopant": "Tl", "codopant": "La", "share": 25}, "added_cations_1e14_per_cm2": {"La": 1.81, "Tl": 5.44}, "method": "Learned potentials made this structure. NEP89 quenched the two films, and PET-MAD relaxed them, and then, with every mass set to 25 u, melted the middle of the stack at 5000 K, held it at 3200 K for 4.5 ps, cooled it to 1400 K in 9 ps and then to 100 K, and relaxed it. r²SCAN at 500 eV (PAW, Γ point, dipole correction) then relaxed it for up to 12 steps, towards 0.12 eV/Å. Atoms tagged 0 stayed where the potentials put them, and those tagged 2 moved as one body. The undoped stacks' and crystalline oxides' values were calculated beforehand in the DFT code, with the same PAW files. A threshold shift is the vacuum step of a blank, which is the same stack with a layer of HfO₂, less this stack's.", "check_against_measurements": "This method missed its check: for six elements, differences between mean shifts were 0.32 V off, where 0.25 was allowed and predicting no change gives 0.44. That supports a large change's direction, and not its size. The other quantities are unchecked. No measured shift was compared for Tl.", "limits": "There is no silicon channel, gate metal or fixed charge, and the layer was put at the interface by hand. The potentials have no explicit long-range electrostatics. PET-MAD's energies favour large dipoles more than r²SCAN's do, so it probably exaggerates differences between layers. The slab's free faces can set its gap. The melt's height is fixed by an assumed volume for each oxide, which the added thickness mostly repeats.", "note": "This is one small glass. Its step scatters from glass to glass by 0.6 to 1.2 V, depending on the layer, so only the mean of many is a prediction. A state's shares are as the DFT code divides it among the atoms, and another division would give other shares.", "zero_of_the_shifts": "The blank only adds HfO₂ to HfO₂, which should shift nothing, yet its vacuum step lies 0.26 ± 0.05 V from that of the stack with no layer, for an unknown cause. So the zero of these shifts is unsure by about that much, and those from the blank were mostly more negative than the measured ones.", "threshold_shift_of_all_cells_V": {"mean": -1.09, "standard_error": 0.087, "cells": 125, "mean_from_the_stack_with_no_layer": -0.82}, "r2SCAN": {"vacuum_step_hafnia_less_silica_eV": -0.012, "slab_gap_eV": 3.149, "highest_filled_state_shares": {"O": 0.58, "Si": 0.01, "Hf": 0.04, "Tl": 0.37, "La": 0.0}, "lowest_empty_state_shares": {"O": 0.25, "Si": 0.01, "Hf": 0.01, "Tl": 0.72, "La": 0.01}, "threshold_shift_V": -0.954, "largest_force_left_eV_per_angstrom": 0.372, "dopants": {"La": {"effective_coordination_number": 5.14, "oxygen_bond_angstrom": 2.406, "share_of_its_oxygens_on_Si": 0.5, "share_of_its_oxygens_on_Hf": 0.6}, "Tl": {"effective_coordination_number": 3.09, "oxygen_bond_angstrom": 2.531, "share_of_its_oxygens_on_Si": 0.61, "share_of_its_oxygens_on_Hf": 0.44}}, "Si_O_Si_bridges": 43, "oxygens_on_one_Si": 10, "O_O_bonds": 0}, "HSE06_on_that_structure": {"vacuum_step_hafnia_less_silica_eV": -0.105, "slab_gap_eV": 3.748}, "structure_from_the_learned_potentials": {"cell_angstrom": [10.5, 10.5, 29.0], "elements": "O Si Si Si O O O Si O O O O O O O Si O O Si Si O O Si O O Si O O Si O Si O Si O Si O O O Si O O O O O Si Si O O O Si O O O O Si O O Si O O O O O Si O Si O Si Si Si O O O O Hf O O O Hf Hf O Hf O Hf Hf O O Hf O O O O Hf O O O O Hf Hf O O O Hf O O Hf O O O O Hf O Hf Hf O O Hf Hf Hf O O O O O O O O O Hf O O Hf Hf Hf Hf O O O O Hf O O O O Tl Tl O O O Tl Tl O O La Tl La Tl O", "tags": "00010101100101010011101101110001011110000001000010010101011110101100010112121211111222221212111212222222112122211212121121221211112122121122211111111111111111", "positions_angstrom": [[7.743, 0.365, 5.496], [9.655, 6.299, 8.115], [7.18, 1.645, 6.371], [9.978, 5.731, 10.965], [1.966, 5.513, 5.698], [2.447, 3.447, 9.57], [10.245, 7.582, 7.33], [2.636, 9.772, 10.243], [2.953, 0.867, 10.213], [6.762, 8.245, 5.302], [7.498, 1.3, 7.949], [0.856, 2.269, 11.122], [8.402, 5.485, 7.464], [7.043, 7.166, 13.621], [0.429, 5.288, 8.036], [1.451, 2.864, 12.559], [3.124, 0.401, 6.722], [3.268, 7.054, 7.46], [1.508, 10.438, 13.077], [2.266, 5.74, 12.491], [9.542, 4.267, 10.575], [9.973, 4.476, 5.744], [4.505, 7.334, 10.895], [6.03, 7.803, 11.155], [5.882, 6.712, 7.289], [9.274, 6.932, 15.572], [8.286, 8.827, 11.972], [7.097, 10.062, 10.08], [1.796, 0.036, 7.592], [5.55, 1.588, 6.172], [4.544, 6.226, 8.047], [1.578, 9.723, 11.52], [3.195, 3.532, 8.139], [9.516, 6.73, 9.667], [10.064, 3.927, 14.969], [0.332, 3.472, 13.571], [9.274, 5.371, 14.943], [1.057, 1.199, 8.487], [6.973, 10.341, 8.498], [4.412, 6.795, 5.162], [4.245, 4.676, 7.665], [9.366, 8.758, 5.31], [4.045, 2.17, 8.248], [3.669, 6.476, 11.969], [7.913, 9.271, 5.891], [8.308, 4.665, 6.067], [7.144, 5.593, 5.263], [2.264, 9.379, 8.638], [2.508, 4.095, 12.402], [2.872, 6.86, 5.883], [5.365, 10.351, 8.14], [4.648, 6.345, 9.619], [7.734, 9.245, 7.539], [3.79, 8.737, 10.565], [6.051, 6.814, 5.677], [2.17, 1.488, 13.11], [7.751, 3.126, 6.041], [6.737, 9.238, 11.524], [10.444, 0.215, 13.402], [2.022, 6.274, 13.973], [2.256, 9.543, 14.167], [1.903, 3.441, 7.127], [9.492, 7.878, 14.214], [0.908, 4.65, 6.604], [1.024, 6.036, 11.418], [8.469, 7.552, 12.994], [0.64, 10.018, 6.621], [0.274, 8.526, 6.13], [4.538, 0.976, 7.29], [1.784, 1.97, 9.833], [1.712, 7.989, 5.492], [5.973, 9.996, 12.67], [7.26, 3.981, 20.269], [2.149, 5.755, 22.017], [7.934, 2.14, 19.762], [10.122, 2.26, 21.81], [4.61, 7.56, 16.576], [2.15, 9.256, 22.019], [5.559, 0.612, 18.108], [2.76, 5.701, 19.919], [6.611, 9.19, 18.188], [9.442, 0.847, 15.014], [3.887, 4.14, 19.786], [3.616, 9.254, 23.417], [6.28, 0.511, 22.315], [7.395, 2.262, 22.018], [4.868, 5.76, 21.833], [6.28, 7.509, 22.315], [9.105, 0.495, 19.999], [4.911, 0.508, 23.79], [9.618, 9.294, 18.342], [7.726, 4.011, 23.834], [8.049, 9.272, 19.738], [1.325, 4.121, 20.192], [1.735, 5.817, 18.206], [7.393, 9.261, 22.02], [1.432, 0.373, 20.149], [3.616, 2.254, 23.417], [8.872, 2.259, 23.398], [10.165, 7.51, 23.764], [7.724, 0.512, 23.832], [10.121, 5.759, 21.81], [3.615, 5.754, 23.415], [4.867, 9.26, 21.834], [1.358, 7.501, 20.234], [0.105, 0.675, 18.566], [2.468, 7.504, 23.833], [1.73, 8.935, 18.08], [2.468, 4.004, 23.833], [4.911, 7.506, 23.79], [1.036, 0.505, 22.298], [9.557, 5.476, 18.601], [0.103, 7.482, 18.544], [1.036, 4.004, 22.295], [7.738, 0.034, 15.106], [2.467, 0.504, 23.838], [3.178, 2.274, 19.627], [8.872, 5.758, 23.397], [0.496, 4.062, 18.257], [9.656, 2.56, 18.697], [10.166, 4.006, 23.766], [0.101, 0.651, 16.55], [10.163, 0.509, 23.765], [4.911, 4.008, 23.791], [6.555, 5.781, 18.325], [4.868, 2.261, 21.834], [5.05, 0.105, 16.284], [6.598, 0.522, 20.165], [2.674, 9.203, 19.784], [9.074, 7.525, 19.942], [2.15, 2.253, 22.019], [7.905, 5.834, 19.788], [1.035, 7.506, 22.295], [8.872, 9.259, 23.398], [5.536, 7.452, 18.338], [7.395, 5.76, 22.018], [8.913, 2.778, 15.031], [6.622, 7.534, 20.218], [7.726, 7.509, 23.832], [6.28, 4.01, 22.316], [10.121, 9.259, 21.81], [0.544, 3.915, 16.235], [7.931, 7.326, 16.322], [7.086, 1.918, 17.99], [5.741, 1.459, 14.067], [9.855, 9.478, 10.027], [0.104, 7.195, 16.468], [4.414, 2.294, 18.084], [3.877, 7.461, 19.472], [7.453, 3.715, 9.945], [5.956, 3.88, 16.844], [1.692, 2.253, 18.305], [9.01, 6.288, 12.148], [2.324, 7.789, 15.672], [6.968, 4.787, 13.515], [6.329, 8.779, 15.295], [2.793, 1.676, 15.978], [3.944, 0.204, 19.397]]}, "structure_after_r2SCAN": {"cell_angstrom": [10.5, 10.5, 29.0], "elements": "O Si Si Si O O O Si O O O O O O O Si O O Si Si O O Si O O Si O O Si O Si O Si O Si O O O Si O O O O O Si Si O O O Si O O O O Si O O Si O O O O O Si O Si O Si Si Si O O O O Hf O O O Hf Hf O Hf O Hf Hf O O Hf O O O O Hf O O O O Hf Hf O O O Hf O O Hf O O O O Hf O Hf Hf O O Hf Hf Hf O O O O O O O O O Hf O O Hf Hf Hf Hf O O O O Hf O O O O Tl Tl O O O Tl Tl O O La Tl La Tl O", "tags": "00010101100101010011101101110001011110000001000010010101011110101100010112121211111222221212111212222222112122211212121121221211112122121122211111111111111111", "positions_angstrom": [[7.743, 0.365, 5.496], [9.655, 6.299, 8.115], [7.18, 1.645, 6.371], [9.927, 5.715, 10.965], [1.966, 5.513, 5.698], [2.445, 3.412, 9.574], [10.245, 7.582, 7.33], [2.633, 9.733, 10.238], [2.959, 0.828, 10.217], [6.762, 8.245, 5.302], [7.498, 1.3, 7.949], [0.803, 2.149, 11.072], [8.402, 5.485, 7.464], [6.787, 6.978, 13.587], [0.429, 5.288, 8.036], [1.355, 2.712, 12.532], [3.124, 0.401, 6.722], [3.268, 7.054, 7.46], [1.418, 10.285, 13.048], [2.182, 5.645, 12.496], [9.69, 4.23, 10.499], [9.973, 4.476, 5.744], [4.443, 7.25, 10.911], [5.962, 7.742, 11.153], [5.882, 6.712, 7.289], [9.112, 6.422, 15.497], [8.109, 8.74, 12.094], [7.16, 9.942, 10.031], [1.796, 0.036, 7.592], [5.55, 1.588, 6.172], [4.544, 6.226, 8.047], [1.559, 9.645, 11.487], [3.195, 3.532, 8.139], [9.519, 6.729, 9.666], [9.796, 3.447, 14.848], [0.143, 3.199, 13.47], [9.092, 4.922, 14.777], [1.057, 1.199, 8.487], [6.973, 10.341, 8.498], [4.412, 6.795, 5.162], [4.245, 4.676, 7.665], [9.366, 8.758, 5.31], [4.045, 2.17, 8.248], [3.59, 6.362, 11.953], [7.913, 9.271, 5.891], [8.308, 4.665, 6.067], [7.144, 5.593, 5.263], [2.264, 9.379, 8.638], [2.356, 3.988, 12.394], [2.872, 6.86, 5.883], [5.365, 10.351, 8.14], [4.603, 6.295, 9.619], [7.734, 9.245, 7.539], [3.726, 8.638, 10.552], [6.051, 6.814, 5.677], [2.064, 1.337, 13.087], [7.751, 3.126, 6.041], [6.644, 9.198, 11.463], [10.326, -0.028, 13.304], [1.968, 6.119, 13.994], [2.144, 9.379, 14.136], [1.903, 3.441, 7.127], [9.244, 7.535, 14.26], [0.908, 4.65, 6.604], [0.943, 6.068, 11.481], [8.225, 7.356, 12.989], [0.64, 10.018, 6.621], [0.274, 8.526, 6.13], [4.538, 0.976, 7.29], [1.795, 1.928, 9.819], [1.712, 7.989, 5.492], [5.753, 10.172, 12.272], [6.831, 3.226, 20.22], [1.675, 4.985, 21.978], [7.519, 1.383, 19.739], [9.648, 1.49, 21.772], [4.3, 6.926, 16.562], [1.676, 8.486, 21.981], [5.088, -0.107, 18.21], [2.314, 4.945, 19.908], [6.214, 8.435, 18.176], [9.14, 0.353, 14.872], [3.448, 3.4, 19.758], [3.142, 8.484, 23.379], [5.806, -0.258, 22.277], [6.921, 1.493, 21.98], [4.394, 4.991, 21.795], [5.806, 6.74, 22.277], [8.697, -0.264, 19.941], [4.437, -0.262, 23.752], [9.2, 8.526, 18.3], [7.252, 3.242, 23.796], [7.665, 8.507, 19.73], [0.91, 3.292, 20.151], [1.274, 5.048, 18.225], [6.919, 8.491, 21.982], [0.966, -0.358, 20.138], [3.142, 1.484, 23.379], [8.398, 1.49, 23.36], [9.691, 6.74, 23.726], [7.25, -0.257, 23.794], [9.647, 4.989, 21.772], [3.141, 4.985, 23.377], [4.393, 8.49, 21.796], [0.906, 6.764, 20.194], [-0.316, -0.098, 18.495], [1.994, 6.734, 23.795], [1.326, 8.314, 18.087], [1.994, 3.235, 23.795], [4.437, 6.736, 23.752], [0.562, -0.265, 22.26], [9.133, 4.72, 18.543], [-0.3, 6.706, 18.492], [0.562, 3.235, 22.257], [7.408, -0.436, 14.86], [1.993, -0.266, 23.8], [2.654, 1.555, 19.666], [8.398, 4.989, 23.359], [0.06, 3.293, 18.204], [9.212, 1.812, 18.646], [9.692, 3.236, 23.728], [-0.371, -0.039, 16.467], [9.689, -0.26, 23.727], [4.437, 3.238, 23.753], [6.149, 5.079, 18.266], [4.394, 1.492, 21.796], [4.599, -0.657, 16.385], [6.183, -0.253, 20.146], [2.233, 8.476, 19.822], [8.664, 6.753, 19.889], [1.676, 1.484, 21.981], [7.482, 5.074, 19.746], [0.561, 6.736, 22.257], [8.398, 8.489, 23.36], [5.094, 6.716, 18.37], [6.921, 4.99, 21.98], [8.649, 2.296, 14.78], [6.2, 6.777, 20.194], [7.252, 6.739, 23.794], [5.806, 3.24, 22.278], [9.647, 8.49, 21.772], [0.158, 3.265, 16.18], [7.754, 6.634, 16.295], [6.623, 1.172, 17.993], [5.501, 1.096, 14.044], [9.813, 9.395, 10.139], [-0.073, 6.616, 16.408], [3.942, 1.547, 18.14], [3.414, 6.715, 19.458], [8.066, 2.786, 11.076], [5.408, 3.129, 16.928], [1.247, 1.478, 18.246], [8.829, 6.181, 12.066], [2.127, 7.613, 15.707], [6.449, 4.653, 14.043], [6.196, 8.266, 15.578], [2.52, 1.165, 15.974], [3.492, -0.518, 19.485]]}, "run_times": ["melt and quench of 2 cells with the learned potential PET-MAD, 64 runs (158 atoms): 2,806 to 4,915 s each on 4 vCPUs (AMD EPYC, Intel Xeon).", "r²SCAN relaxation, 125 runs (158 atoms): 82 to 870 s each on 16 vCPUs (AMD EPYC, Intel Xeon).", "HSE06 single point, 4 runs (158 atoms): 416 to 994 s each on 16 vCPUs (AMD EPYC, Intel Xeon)."]}